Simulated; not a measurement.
{"formula": "NiRh5S8", "space_group": "F-43m", "property": "plasma frequency and Fermi velocity", "method": {"name": "r²SCAN", "program": "The DFT code and BoltzTraP2 26.3.1", "known_error": "In our tests on 28 metals, its plasma frequencies missed the measured ones by 13% in the median and were mostly too high, most of all in the magnets Fe and FeSn, at 1.7 and 2.6 times the measured."}, "notes": ["BoltzTraP2 interpolated the bands from 220 irreducible k-points. The sums over the Fermi surface are at 300 K, without spin–orbit coupling. The plasma frequency is Drude's, unscreened. All electrons are taken to have one mean free path λ, which isn't calculated. Correlations that make electrons heavier are left out."], "structure": {"cell": {"a": 9.741}, "sites": [["Ni", "4a", 0, 0, 0], ["Rh", "4c", 0.25, 0.25, 0.25], ["Rh", "16e", 0.627, 0.627, 0.627], ["S", "16e", 0.3836, 0.3836, 0.3836], ["S", "16e", 0.8702, 0.8702, 0.8702]], "relaxed_in": "r²SCAN", "starting_structure": "a calculated one from the Alexandria database"}, "values": {"plasma_frequency_eV": 2.65, "rms_fermi_velocity_1e5_m_per_s": 2.65, "resistivity_times_mean_free_path_1e-16_ohm_m2": 21.5}, "ground_state": {"method": "r²SCAN", "program": "dft", "energy_above_hull_meV_per_atom": 37, "magnetic_order": "none"}, "notes_on_the_results": {"notes": ["On their own k-mesh, these sums have 0.63 states per eV and atom at the Fermi level."]}, "run_times": {"this_property": ["r²SCAN single point with band energies, 2 runs (14 atoms, 6×6×6 k-mesh): 23 s (bands at 20 k-points) and 32 s (bands at 45 k-points) on 4 vCPUs (AMD EPYC).", "r²SCAN single point with band energies, 5 runs (14 atoms, 6×6×6 k-mesh): from 16 s (bands at 104 k-points) to 44 s (bands at 320 k-points) on 16 vCPUs (AMD EPYC), summing to 2.6 min.", "BoltzTraP2, band interpolation and Boltzmann transport, 4 runs (14 atoms, 6 bands): from 3 s (20 irreducible k-points) to 4 s (220 irreducible k-points) on 4 vCPUs (AMD EPYC), summing to 15 s.", "Together these used 46 vCPU-minutes."]}}